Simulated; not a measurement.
{"material": "amorphous Zr₀.₆Si₀.₄O₂ on monolayer WS₂", "family": "amorphous insulators on monolayer channels", "design": {"channel": "WS2", "host": "Zr", "guest": "Si", "share": 0.4, "nitrogen": 0}, "what": "one cell of amorphous Zr₀.₆Si₀.₄O₂", "formula": "Zr21O70Si14", "method": "Quenched from the melt with the learned potential PET-MAD, which also gave the vibrations, and relaxed with its cell in r²SCAN (our DFT code). The gap with vibrations is from one snapshot, so its difference from the gap at rest is noisy. A gap is at Γ. It passes over one filled level for every 20 anions, and up to as many empty ones that are spread over fewer than ten atoms. The optical permittivity is from r²SCAN in VASP.", "check_against_measurements": {"summary": "This method failed its check, against 20 barriers for holes by photoemission on MoS₂ and WS₂ of one or more layers. A change of insulator was 1.31 eV off (root mean square), where 0.5 was allowed and predicting no change gives 1.28. The values were 1.0 eV off, and the worst, one each of TiO₂ and ZnO, 2.5 eV. Three changes of channel on silica were 0.95 eV off, against 0.57. Six conduction edges by internal photoemission were from 0.4 eV too low to 1.4 eV too high. These figures are from before hydrogen was tethered to the anions in the melt. The channel's gap, which the barrier for electrons subtracts, is unchecked, as are the density, the permittivity and the bonds.", "properties": {}}, "caveats": ["By our own rule, a cell is partly crystallised if its cations' strongest Bragg peak is over half a perfect crystal's. Glassy ones have 0.15 to 0.4 of it, and some lie between.", "The hybrid's gaps of these glasses can miss those of real films by about 2 eV either way. Silica's is 9.9 eV against a measured 8.9 (Afanas'ev and Stesmans, 2000)."], "quench_ps": 13.8, "partly_crystallised": false, "density_g_cm3": 3.734, "optical_permittivity_zz": 3.221, "gap_ev": {"r2scan": 4.438, "hse06": 5.555, "dielectric_dependent_pbe0": 6.921, "dielectric_dependent_pbe0_with_vibrations": 6.838}, "cations": {"Si": {"anions_around": 4.0, "median_bond_angstrom": 1.623}, "Zr": {"anions_around": 6.0, "median_bond_angstrom": 2.112}}, "largest_force_left_ev_angstrom": 0.045, "structure_from_learned_potential": {"lattice_angstrom": [[11.593, 0.0, 0.0], [0.0, 11.593, 0.0], [0.0, 0.0, 11.593]], "sites_fractional": [["Si", 0.7999, 0.7415, 0.9022], ["O", 0.6613, 0.0625, 0.7415], ["O", 0.4703, 0.3164, 0.8787], ["Si", 0.6002, 0.7644, 0.6164], ["O", 0.4321, 0.9256, 0.4097], ["O", 0.803, 0.4672, 0.5743], ["O", 0.2818, 0.5355, 0.9447], ["O", 0.079, 0.1376, 0.641], ["O", 0.9155, 0.6261, 0.2065], ["O", 0.1853, 0.7729, 0.1609], ["O", 0.4134, 0.9808, 0.8155], ["O", 0.9975, 0.8923, 0.1711], ["O", 0.8426, 0.3744, 0.2949], ["O", 0.3568, 0.7257, 0.3434], ["Zr", 0.1052, 0.2838, 0.7282], ["Si", 0.4024, 0.7953, 0.4543], ["Zr", 0.0463, 0.6452, 0.7482], ["O", 0.9149, 0.3211, 0.7056], ["Si", 0.8292, 0.3318, 0.5968], ["Zr", 0.5932, 0.2452, 0.7882], ["O", 0.2311, 0.6865, 0.7623], ["Si", 0.0101, 0.2016, 0.1626], ["Zr", 0.7245, 0.1683, 0.0529], ["O", 0.3513, 0.6117, 0.1444], ["O", 0.2255, 0.2063, 0.8181], ["O", 0.5715, 0.2907, 0.4133], ["O", 0.7418, 0.851, 0.8318], ["Zr", 0.2667, 0.0562, 0.8902], ["O", 0.8747, 0.7896, 0.0144], ["O", 0.0276, 0.4188, 0.4108], ["O", 0.6736, 0.6475, 0.6387], ["O", 0.5881, 0.2483, 0.1439], ["Zr", 0.718, 0.0309, 0.5757], ["Si", 0.0262, 0.7121, 0.4904], ["O", 0.7051, 0.2605, 0.605], ["Zr", 0.8292, 0.9398, 0.1401], ["O", 0.2224, 0.0066, 0.3296], ["O", 0.5792, 0.4522, 0.5704], ["O", 0.353, 0.119, 0.0228], ["Zr", 0.3417, 0.8328, 0.732], ["Si", 0.1258, 0.47, 0.496], ["O", 0.1109, 0.722, 0.3824], ["Si", 0.2433, 0.6655, 0.9019], ["Zr", 0.8594, 0.4568, 0.1464], ["Zr", 0.7875, 0.6805, 0.3139], ["Zr", 0.1637, 0.9632, 0.1644], ["O", 0.4966, 0.2489, 0.6393], ["Zr", 0.8352, 0.0187, 0.8272], ["O", 0.1215, 0.1289, 0.1305], ["O", 0.1609, 0.3841, 0.597], ["Zr", 0.5778, 0.9493, 0.8745], ["Zr", 0.4104, 0.7884, 0.1051], ["Si", 0.5766, 0.3143, 0.5477], ["Zr", 0.4498, 0.2508, 0.0319], ["O", 0.9307, 0.5004, 0.983], ["O", 0.033, 0.3072, 0.897], ["O", 0.519, 0.885, 0.0107], ["O", 0.7527, 0.9939, 0.9874], ["O", 0.6823, 0.0791, 0.4236], ["O", 0.5835, 0.1341, 0.9389], ["O", 0.6882, 0.5869, 0.4168], ["O", 0.5155, 0.7346, 0.5088], ["O", 0.7048, 0.0639, 0.1945], ["O", 0.224, 0.5155, 0.41], ["O", 0.6964, 0.6595, 0.953], ["O", 0.8737, 0.0126, 0.6464], ["O", 0.3423, 0.7559, 0.9354], ["O", 0.4308, 0.1148, 0.2948], ["Zr", 0.0537, 0.9755, 0.6687], ["O", 0.3591, 0.9287, 0.1885], ["O", 0.3187, 0.8115, 0.5663], ["O", 0.524, 0.808, 0.7285], ["O", 0.7814, 0.339, 0.042], ["O", 0.0612, 0.5871, 0.5629], ["O", 0.7603, 0.8336, 0.2511], ["O", 0.8956, 0.7112, 0.4443], ["O", 0.1063, 0.6826, 0.9353], ["O", 0.193, 0.9465, 0.9964], ["O", 0.0393, 0.7964, 0.6051], ["O", 0.8985, 0.1277, 0.1149], ["O", 0.3484, 0.3845, 0.0897], ["O", 0.1166, 0.5583, 0.1358], ["O", 0.2102, 0.9428, 0.7426], ["Si", 0.3592, 0.9978, 0.3137], ["Zr", 0.8559, 0.3563, 0.8792], ["O", 0.8882, 0.2635, 0.4909], ["O", 0.815, 0.1823, 0.8831], ["O", 0.0853, 0.4938, 0.8023], ["O", 0.8917, 0.6796, 0.8136], ["Si", 0.9418, 0.3158, 0.3736], ["O", 0.0142, 0.3388, 0.1214], ["Zr", 0.5924, 0.1601, 0.3022], ["Si", 0.6218, 0.6143, 0.0655], ["Zr", 0.0293, 0.7176, 0.1012], ["Si", 0.6847, 0.5413, 0.5471], ["O", 0.9973, 0.9756, 0.8293], ["O", 0.7027, 0.3758, 0.8083], ["O", 0.6806, 0.8687, 0.5737], ["O", 0.5163, 0.5313, 0.0154], ["Si", 0.381, 0.5123, 0.0515], ["O", 0.0, 0.2109, 0.3038], ["O", 0.7106, 0.5536, 0.1561], ["Zr", 0.2236, 0.6313, 0.2813], ["Zr", 0.0941, 0.4462, 0.9883], ["O", 0.5608, 0.713, 0.1416]]}, "structure_after_r2scan": {"lattice_angstrom": [[11.716, 0.294, -0.04], [0.294, 11.274, -0.327], [-0.04, -0.327, 11.563]], "sites_fractional": [["Si", 0.7969, 0.7313, 0.8959], ["O", 0.6539, 0.0632, 0.7353], ["O", 0.4684, 0.3304, 0.8762], ["Si", 0.5963, 0.7733, 0.6253], ["O", 0.4087, 0.9356, 0.4412], ["O", 0.8048, 0.4652, 0.5471], ["O", 0.2938, 0.5312, 0.9403], ["O", 0.0941, 0.1231, 0.6617], ["O", 0.9238, 0.6241, 0.2136], ["O", 0.161, 0.7622, 0.1823], ["O", 0.396, 0.9992, 0.8341], ["O", 0.9959, 0.8997, 0.155], ["O", 0.854, 0.3586, 0.2793], ["O", 0.342, 0.7186, 0.3753], ["Zr", 0.1011, 0.2853, 0.7307], ["Si", 0.3838, 0.8029, 0.4812], ["Zr", 0.0518, 0.6325, 0.7478], ["O", 0.9171, 0.3314, 0.6913], ["Si", 0.8371, 0.3294, 0.5773], ["Zr", 0.598, 0.2586, 0.7872], ["O", 0.2297, 0.6739, 0.7529], ["Si", 0.0129, 0.1846, 0.1336], ["Zr", 0.7239, 0.1835, 0.0503], ["O", 0.353, 0.6391, 0.1389], ["O", 0.2066, 0.2497, 0.878], ["O", 0.577, 0.2969, 0.4062], ["O", 0.7389, 0.8442, 0.8292], ["Zr", 0.2446, 0.0724, 0.9336], ["O", 0.8674, 0.779, 0.0127], ["O", 0.0404, 0.3917, 0.3941], ["O", 0.6768, 0.6543, 0.6414], ["O", 0.5846, 0.257, 0.1454], ["Zr", 0.7193, 0.0328, 0.5709], ["Si", 0.0211, 0.7002, 0.496], ["O", 0.717, 0.259, 0.5897], ["Zr", 0.8298, 0.9403, 0.1303], ["O", 0.2169, 0.0291, 0.3301], ["O", 0.5848, 0.4627, 0.5646], ["O", 0.3562, 0.1336, 0.041], ["Zr", 0.3371, 0.843, 0.7546], ["Si", 0.1295, 0.4495, 0.4865], ["O", 0.1083, 0.7144, 0.3943], ["Si", 0.2491, 0.6578, 0.891], ["Zr", 0.8738, 0.4576, 0.1439], ["Zr", 0.7855, 0.6893, 0.3129], ["Zr", 0.1655, 0.9461, 0.1789], ["O", 0.5111, 0.2562, 0.6322], ["Zr", 0.8228, 0.0196, 0.8256], ["O", 0.1219, 0.1034, 0.0843], ["O", 0.1597, 0.3647, 0.5897], ["Zr", 0.569, 0.9652, 0.8727], ["Zr", 0.4138, 0.8113, 0.0839], ["Si", 0.5866, 0.3204, 0.5424], ["Zr", 0.4523, 0.2646, 0.0289], ["O", 0.9432, 0.5019, 0.9869], ["O", 0.003, 0.2949, 0.8841], ["O", 0.5209, 0.9173, 0.0177], ["O", 0.7439, 0.0015, 0.982], ["O", 0.6716, 0.0674, 0.4183], ["O", 0.5811, 0.1483, 0.9373], ["O", 0.6821, 0.6046, 0.4132], ["O", 0.4979, 0.7386, 0.5324], ["O", 0.7235, 0.0829, 0.1942], ["O", 0.2243, 0.4991, 0.4049], ["O", 0.7006, 0.644, 0.9436], ["O", 0.8757, 0.0107, 0.6466], ["O", 0.3541, 0.7451, 0.9151], ["O", 0.4327, 0.1065, 0.301], ["Zr", 0.052, 0.9622, 0.6877], ["O", 0.357, 0.9008, 0.2234], ["O", 0.2966, 0.8299, 0.5891], ["O", 0.5232, 0.8267, 0.7401], ["O", 0.779, 0.3552, 0.0343], ["O", 0.0556, 0.5688, 0.5576], ["O", 0.767, 0.8444, 0.25], ["O", 0.8924, 0.711, 0.4491], ["O", 0.1151, 0.6908, 0.93], ["O", 0.2528, 0.9216, 0.0304], ["O", 0.0358, 0.7822, 0.6191], ["O", 0.8995, 0.1266, 0.0808], ["O", 0.3539, 0.4023, 0.1036], ["O", 0.1247, 0.5421, 0.1183], ["O", 0.1952, 0.9424, 0.7905], ["Si", 0.3539, 0.0013, 0.3317], ["Zr", 0.8455, 0.3749, 0.8702], ["O", 0.8995, 0.2476, 0.4735], ["O", 0.7887, 0.1964, 0.8664], ["O", 0.0969, 0.4768, 0.8061], ["O", 0.8936, 0.6611, 0.8102], ["Si", 0.9518, 0.2926, 0.3554], ["O", 0.0256, 0.325, 0.1109], ["Zr", 0.5904, 0.1568, 0.2977], ["Si", 0.6287, 0.6157, 0.0614], ["Zr", 0.0261, 0.6992, 0.0938], ["Si", 0.6863, 0.5493, 0.538], ["O", 0.9816, 0.9672, 0.8415], ["O", 0.6951, 0.3965, 0.7939], ["O", 0.6717, 0.8713, 0.5715], ["O", 0.5241, 0.5267, 0.0233], ["Si", 0.3867, 0.5252, 0.0532], ["O", 0.0076, 0.1808, 0.2758], ["O", 0.7214, 0.5666, 0.157], ["Zr", 0.229, 0.6279, 0.2894], ["Zr", 0.1105, 0.4132, 0.9807], ["O", 0.5653, 0.7298, 0.1238]]}, "run_times": ["r²SCAN and HSE06 on the channel in our DFT code, 2 runs (3 to 12 atoms): 22 to 28 s each on 16 vCPUs (AMD EPYC, Intel Xeon).", "melt, quench and vibrations of the glass with PET-MAD, 6 runs (105 atoms): 1,181 to 1,304 s each on 4 vCPUs (Intel Xeon).", "r²SCAN relaxation of the glass in our DFT code, 6 runs (105 atoms): 92 to 478 s each on 16 vCPUs (AMD EPYC, Intel Xeon).", "levels of the glass in our DFT code, once with HSE06 and twice with dielectric-dependent PBE0, 6 runs (105 atoms): 206 to 408 s each on 16 vCPUs (AMD EPYC, Intel Xeon).", "melt and quench of the film with PET-MAD, 16 runs (132 atoms): 2,262 to 4,418 s each on 4 vCPUs (AMD EPYC).", "relaxation of the sheet on the film with PET-MAD and D3, 16 runs (168 atoms): 488 to 730 s each on 4 vCPUs (AMD EPYC).", "r²SCAN+rVV10 relaxation of the stack in our DFT code, 16 runs (168 atoms): 62 to 149 s each on 16 vCPUs (AMD EPYC)."]}